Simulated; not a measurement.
{"formula": "Ni9Ga2Te", "space_group": "P4/mmm", "property": "orbital make-up of the electronic states", "method": {"name": "r²SCAN, with Löwdin's projections of the states", "program": "our DFT code", "known_error": "In our tests on 61 crystals, our DFT code and VASP agreed within 0.05 eV on a centre and 1 point on a share nine times in ten, but another choice of orbitals often changes a share by 10 to 60% of itself, and typically moves a centre by 0.1 eV, or by 0.3 for an early metal's d and 0.7 for a metal's p."}, "notes": ["Our DFT code projects the states on free atoms' orbitals, made orthogonal by Löwdin's method, and our own script averages over energy, so counts and shares are approximate.", "A shell's centre is the mean energy of the middle 80% of its filled states, over all its element's atoms, and its marks are the means around their 10% and 90% points. Its count includes its share of the bonds, so a formally empty shell has one too.", "Energies are from the Fermi level, and states are counted down to −12 eV, or −17 for Ga 4s, Ga 4p, Te 5s and Te 5p. A shell may have gaps between its marks, so its centre is a mean and needn't be a level. Weight in a distant band can pull a mark far out, and the centre too.", "Densities of states are of both spins, and are converged to about 5%, except beside narrow peaks and in dips. Those at the Fermi level are averaged over about 0.1 eV, so beside a steep edge they take in its tail.", "The rest of the states lies in shells that aren't named, such as most elements' outer s, or in no orbital, as between the atoms. Most metals' empty p shells aren't projected on, so their neighbours' counts and shares take in part of that weight.", "These states are calculated without spin–orbit coupling, which would split Te 5p."], "caution": "The crystal's structure or ground state is in some doubt; see the notes after the results.", "structure": {"cell": {"a": 3.606, "c": 10.735}, "sites": [["Ni", "1a", 0, 0, 0], ["Ni", "2e", 0, 0.5, 0.5], ["Ni", "2g", 0, 0, 0.3382], ["Ni", "4i", 0, 0.5, 0.1777], ["Ga", "2h", 0.5, 0.5, 0.3413], ["Te", "1c", 0.5, 0.5, 0]], "relaxed_in": "r²SCAN", "starting_structure": "a calculated one from the Alexandria database"}, "values": {"filled_shells": {"Ni 3d": {"electrons_per_atom": 8.9, "centre_eV": -2.01, "lower_mark_eV": -3.8, "upper_mark_eV": -0.7}, "Ga 4s": {"electrons_per_atom": 1.3, "centre_eV": -7.53, "lower_mark_eV": -9.8, "upper_mark_eV": -2.5}, "Ga 4p": {"electrons_per_atom": 2.5, "centre_eV": -4.37, "lower_mark_eV": -7.6, "upper_mark_eV": -2.0}, "Te 5s": {"electrons_per_atom": 1.7, "centre_eV": -13.62, "lower_mark_eV": -15.0, "upper_mark_eV": -5.7}, "Te 5p": {"electrons_per_atom": 4.1, "centre_eV": -6.44, "lower_mark_eV": -8.5, "upper_mark_eV": -3.0}}, "states_at_the_fermi_level_per_eV_per_atom": 0.64, "mean_states_per_eV_per_atom_in_ranges_from_the_fermi_level": {"−1.5 to 0 eV": 1.85, "−0.3 to 0 eV": 0.56, "0 to 0.3 eV": 0.7, "0 to 1.5 eV": 0.46}, "shares_at_the_fermi_level_percent": {"Ni 3d": 90, "Te 5p": 4, "Ga 4p": 3, "the rest": 3}, "states_at_the_fermi_level_per_eV_per_atom_of_its_element": {"Ni 3d": 0.76, "Ga 4s": 0.018, "Ga 4p": 0.1, "Te 5s": 0.024, "Te 5p": 0.33}}, "ground_state": {"method": "r²SCAN", "program": "our DFT code", "energy_above_hull_meV_per_atom": 73, "magnetic_order": "ferromagnetic", "kind_of_order_is_decided_in_this_method": false}, "notes_on_the_results": {"notes": ["Within 1.5 eV of the Fermi level the density of states, per eV and atom and averaged over about 0.1 eV, is highest (3.07) at −1.25 eV. It stays above half of that from −1.88 to −0.63 eV, which reaches beyond those 1.5 eV. Within 1.5 eV of the Fermi level it is lowest (0.32) at the upper end of that range.", "The remaining notes are on the crystal's structure and ground state.", "The magnetic order is undecided, since the lowest states are too close to rank with confidence. DFT often gives a metal weak moments that the real one lacks, so this one's may not be real."]}, "run_times": {"this_property": ["Our DFT code, r²SCAN single point with density of states (12 atoms, 400 k-points, 1,944-point k-mesh for the density of states, spin-polarised): 67 s on 16 vCPUs (AMD EPYC)."]}}